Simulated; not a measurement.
{"formula": "C2H8AsNO3", "space_group": "P2_1", "property": "effective masses", "method": {"name": "r²SCAN+rVV10 without spin–orbit coupling or phonons, as the bare bands' conductivity masses, averaged over each edge's carriers at 300 K", "program": "The DFT code and BoltzTraP2 26.3.1", "known_error": "We have no test on bands as narrow as its holes', whose masses depend strongly on the functional, and whose real carriers often hop as small polarons, while in our tests the electrons' masses of 12 semiconductors were 8% off HSE06's."}, "notes": ["A carrier's mass is the harmonic mean over directions.", "The distance to the next band is the least at one k-point, among the states within 0.1 eV of the edge.", "Coordinates of k are in the reciprocal axes of the conventional cell.", "The remaining notes are on the crystal's structure and ground state.", "The gap in r²SCAN+rVV10 is typically 20 to 30% too narrow, by our tests."], "values": {"electron_mass_mₑ": 2.5, "electron_masses_by_direction_mₑ": {"at 12° from a": 1.6, "at 12° from the normal to the ab plane": 2.6, "along b": 6.1}, "electron_density_of_states_mass_mₑ": 2.4, "effective_density_of_conduction_states_at_300_K_per_cm3": 9.5e+19, "conduction_bottom_at": "zone-boundary point k = (0, 0, 0.5)", "distance_to_the_next_conduction_band_eV": 0.0, "hole_mass_mₑ": 3.9, "hole_masses_by_direction_mₑ": {"along a": 1.5, "along b": 19, "along c": 21}, "hole_density_of_states_mass_mₑ": 5.1, "effective_density_of_valence_states_at_300_K_per_cm3": 2.9e+20, "valence_top_at": "zone-boundary point k = (0, 0, 0.5)", "distance_to_the_next_valence_band_eV": 0.0}, "structure": {"cell": {"a": 4.681, "b": 18.615, "c": 6.097, "beta": 91.95}, "sites": [["C", "2a", 0.0286, 0, 0.3383], ["C", "2a", 0.0872, 0.452, 0.8429], ["C", "2a", 0.4664, 0.3733, 0.3058], ["C", "2a", 0.459, 0.815, 0.8568], ["H", "2a", 0.0444, 0.1076, 0.4094], ["H", "2a", -0.0043, 0.933, 0.8506], ["H", "2a", 0.0693, 0.3961, 0.786], ["H", "2a", 0.0954, 0.4936, 0.5151], ["H", "2a", 0.1081, 0.3296, 0.4111], ["H", "2a", 0.1918, 0.088, 0.1692], ["H", "2a", 0.1761, 0.5889, 0.8121], ["H", "2a", 0.2512, 0.9867, 0.3803], ["H", "2a", 0.2419, 0.8227, 0.9121], ["H", "2a", 0.315, 0.4639, 0.8755], ["H", "2a", 0.293, 0.7381, 0.6468], ["H", "2a", 0.3447, 0.2394, 0.3436], ["H", "2a", 0.3933, 0.3164, 0.0009], ["H", "2a", 0.4109, 0.8647, 0.5393], ["H", "2a", 0.4781, 0.6996, 0.859], ["H", "2a", 0.4721, 0.9253, 0.76], ["As", "2a", -0.0025, 0.7174, 0.2542], ["As", "2a", 0.5013, 0.1002, 0.7807], ["O", "2a", 0.033, 0.2495, 0.4833], ["O", "2a", 0.0729, 0.9642, 0.9677], ["O", "2a", 0.1346, 0.1259, 0.7084], ["O", "2a", 0.1691, 0.3762, 0.3438], ["O", "2a", 0.3675, 0.6901, 0.2857], ["O", "2a", 0.5066, 0.1091, 0.0607], ["N", "2a", 0.0194, 0.0765, 0.2701], ["N", "2a", 0.474, 0.7434, 0.7515]], "relaxed_in": "r²SCAN+rVV10", "starting_structure": "a measured one from the Crystallography Open Database"}, "ground_state": {"method": "r²SCAN+rVV10", "program": "dft", "energy_above_hull_meV_per_atom": 114, "magnetic_order": "none"}, "run_times": {"this_property": ["r²SCAN+rVV10 single point with band energies, 5 runs (60 atoms, 18 k-points): from 31 s (bands at 44 k-points) to 2.7 min (bands at 320 k-points) on 16 vCPUs (AMD EPYC), summing to 8.1 min.", "BoltzTraP2, band interpolation and Boltzmann transport (60 atoms, 6 bands, 315 irreducible k-points): 3 s on 4 vCPUs (AMD EPYC).", "Together these used 2.2 vCPU-hours."]}}